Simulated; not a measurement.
{"formula": "InAs", "space_group": "F-43m", "property": "point defect", "of": {"defect": "K on In's site"}, "method": {"name": "r²SCAN+rVV10 supercell at one k-point, searched from several starting structures in PBEsol, corrected for its size, and set against HSE06's band edges, with the energies of the states that are stable or nearly so from a larger supercell of 128 atoms", "program": "VASP 6.6.1, with our DFT code for the band edges and the permittivity, and pydefect 0.10.1 for the correction", "known_error": "This sort of defect wasn't checked systematically, but donors' levels deeper than 0.1 eV were 0.4 eV from measured ones on average, and anion vacancies' 0.6 eV; formation energies were 0.5 eV off for Schottky and Frenkel pairs, nearly all in halides, and a like calculation of neutral oxygen vacancies was 0.8 eV off; those tests had no larger supercell. This method failed a later check on impurities in Ge, which was that check's only host with a gap under 1 eV. It missed 7 of 21 measured levels, and we allowed at most a fifth. With each missed one put at a band edge, it was off by 24% of the gap on average, and a guess of mid-gap by 23%. That leaves out 9 more, which it hadn't settled or hadn't been run for."}, "caution": "Some of these results are doubtful; see the notes after them.", "structure": {"cell": {"a": 6.082}, "sites": [["In", "4a", 0, 0, 0], ["As", "4c", 0.25, 0.25, 0.25]], "relaxed_in": "r²SCAN+rVV10", "starting_structure": "a measured one from the Crystallography Open Database"}, "values": {"host_band_gap_eV": 0.43, "stable_charges": [0], "further_charges_may_be_stable": true, "transition_levels": [], "formation_energy_with_fermi_level_at_valence_band_top_eV": {"0": 2.88, "-1": 3.42, "-2": 4.13}, "formation_energy_with_fermi_level_in_mid_gap_eV": 2.88, "growth_for_these_energies": {"favours_the_defect": "most", "chemical_potentials_from_elements_at_0_K_eV": {"K": -1.23, "In": -0.61}, "in_equilibrium_with": ["solid K₃As₇ from the Materials Project", "solid K₂In₂As₃ from the Materials Project"]}}, "ground_state": {"method": "r²SCAN+rVV10", "program": "our DFT code", "energy_above_hull_meV_per_atom": 0, "magnetic_order": "none"}, "notes_on_the_results": {"notes": ["Charges from 0 to −2 were calculated, in a supercell of 54 atoms whose images lie 12.9 Å apart. There, at one mean-value k-point, away from Γ, VASP relaxed ten defect structures with PBEsol, and then, with r²SCAN+rVV10, the best at each charge that the defect held. A relaxation stops, often at its first step in the second functional, once it is predicted to gain under 4 meV more in the first or 8 meV in the second, and that gain is counted. One that runs out of steps may have up to 50 meV left. The size correction (after Kumagai and Oba) uses a static permittivity of 14.9, from our DFT code's perturbation theory with r²SCAN. That functional gives this crystal a direct gap of only 0.15 eV, so the permittivity is a rough one, from a coarse k-mesh that avoids the points of high symmetry.", "Aligned by the mean electrostatic potential, HSE06's valence-band top lies 0.14 eV below r²SCAN+rVV10's, and its conduction-band bottom 0.16 eV above r²SCAN+rVV10's, whose gap is 0.13 eV with the supercell's settings. Unless it is said below, a deep level stays put while those edges move, so its depth changes by that edge's shift.", "With r²SCAN+rVV10, VASP also relaxed the states that are stable or nearly so in a larger supercell, of 128 atoms whose images lie 17.2 Å apart, and corrected them likewise. That changed their energies by +0.57 eV at 0 and +0.17 eV at −1. The results include those changes, while the structures and any other state's energy are the first cell's. Counting from the valence-band top, the first cell alone gave no level in the gap. A still larger cell might move the formation energy by up to as much again, either way.", "The defect is neutral at every Fermi level, with no level in the gap. No negative state was found to be stable in the gap (though the crossing (0/−1) lies only 0.12 eV inside the conduction band).", "At a charge of 0, it has 6 As at 3.01 to 3.53 Å and 2 In at 3.54 Å, where In had 4 As at 2.63 Å, and lies 1.5 Å off the site, and one As atom has moved 1.3 Å away from the defect's site, and two As have formed a bond of 2.57 Å.", "At a charge of −2 it or the atoms near it can rearrange, but the best such structure that was found misses being stable by 0.40 eV where it comes nearest: it has 4 As at 2.96 to 3.16 Å and 1 In at 3.44 Å, where In had 4 As at 2.63 Å, and lies 1.2 Å off the site, and one As atom has moved 1.5 Å away from the defect's site.", "No run was made at a positive charge, since the search stops where PBEsol shows no level of the defect's own for more holes, so such a state isn't ruled out.", "The supercell's shape and volume were held, and the strain around this K reaches its images, so the formation energies may be too high or too low.", "This K has no valence electron left to give once the defect's charge is −2, so at 0 the further holes are on the host's atoms. At a charge of 0 the larger supercell changed the energy by far more than is usual, so the two cells may have relaxed to different structures, and the energies and levels there are less sure. Only the nearest neighbours are listed, so longer bonds may be left out.", "The functionals r²SCAN+rVV10 and HSE06 agree that this defect stays neutral, with no donor or acceptor level. Further charges may be stable in each. These results aren't independent: the hybrid starts from r²SCAN+rVV10's structures and spins and tries no other charge, and r²SCAN+rVV10 takes HSE06's band edges. The defect wasn't calculated in DD-RSH-CAM.", "Across a series of dopants on In's site in this crystal, r²SCAN+rVV10 and HSE06 only partly agree on the trend of the levels that both give as values. Among 14 dopants, 27 pairs of those levels have the same charges and lie at least 5% of the gap apart in some functional, and both put 20 of these pairs in the same order. That leaves out any level that one of them doesn't settle, on which they may agree less. On whether a dopant can turn positive, negative, both or neither anywhere in the gap, they agree for 20 of the 21 whose stable charges both give. DD-RSH-CAM has too few of those levels to be compared.", "The remaining notes are on the crystal's structure and ground state.", "In r²SCAN+rVV10, a gap as narrow as this crystal's is often half the real one, or less."]}, "run_times": {"this_property": ["Our DFT code, r²SCAN single point, 2 runs (2 atoms): 2 s (6×6×6 k-mesh) and 6 s (9×9×9 k-mesh) on 4 vCPUs (AMD EPYC 9R45).", "Our DFT code, r²SCAN single point with band energies, 4 runs (2 atoms, 7×7×7 k-mesh): from 3 s (bands at 2 k-points) to 5 s (bands at 4 k-points) on 4 vCPUs, summing to 16 s.", "Our DFT code, HSE06 single point with band energies, 2 runs (2 atoms, 7×7×7 k-mesh): 5 s (bands at 1 k-point) and 17 s (bands at 2 k-points) on 16 vCPUs (AMD EPYC).", "Our DFT code, r²SCAN DFPT permittivity and Born charges with their ground state (2 atoms, 5×5×5 k-mesh): 16 s on 4 vCPUs (Intel Xeon Platinum 8488C).", "Our DFT code, r²SCAN DFPT Γ-point phonons with their ground state (2 atoms, 5×5×5 k-mesh): 31 s on 4 vCPUs (Intel Xeon Platinum 8259CL).", "pydefect, finite-size charge corrections, 10 runs: 2 s each on 4 vCPUs (Intel Xeon), summing to 20 s.", "Its runs, timed or not, include those on the perfect crystal, and any on an element, but not those behind its hull of competing phases."]}}